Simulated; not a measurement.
{"formula": "Ba2ScO4", "space_group": "I4/mmm", "property": "Bader charges", "method": {"name": "r²SCAN, with Bader's analysis of the density", "program": "our DFT code", "known_error": "In our tests on over 100 crystals, our DFT code's and VASP's mean charges of an element differed by 0.01 e in the median, and by about 0.3 e at most, in perchlorates, where our DFT code's match a calculation with all the electrons."}, "notes": ["A Bader charge is not an oxidation state: in a salt it's usually smaller, and in an alloy it also counts how the atoms share the space.", "Our own script averages the atoms' charges, and gives any maximum of the density on a bond between two like atoms of a non-metal or metalloid to those atoms.", "Electrons between the atoms, as in an electride, count as an atom's unless the density has a maximum there.", "The remaining notes are on the crystal's structure and ground state.", "Without a U, r²SCAN can turn an insulating oxide or halide with moments into a metal.", "r²SCAN can give a metal moments that are too large, or that the real one lacks, and can choose the wrong order."], "structure": {"cell": {"a": 4.175, "c": 13.335}, "sites": [["Ba", "4e", 0, 0, 0.3579], ["Sc", "2a", 0, 0, 0], ["O", "4c", 0, 0.5, 0], ["O", "4e", 0, 0, 0.1591]], "relaxed_in": "r²SCAN", "starting_structure": "a calculated one from the Open Quantum Materials Database"}, "values": {"mean_charges_e": {"Ba": 1.55, "Sc": 2.05, "O": -1.29}, "mean_basin_volumes_Å3": {"Ba": 24.0, "Sc": 8.1, "O": 15.1}}, "ground_state": {"method": "r²SCAN", "program": "our DFT code", "energy_above_hull_meV_per_atom": 57, "magnetic_order": "ferromagnetic"}, "run_times": {"this_property": ["Our DFT code, r²SCAN single point with Bader charges (7 atoms, 784 k-points, spin-polarised): 35 s on 4 vCPUs (AMD EPYC)."]}}